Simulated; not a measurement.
{"formula": "YPdPtIn", "space_group": "P-6m2", "property": "optical response and colour of a metal", "method": {"name": "r²SCAN", "program": "our DFT code", "known_error": "In our tests on 21 metals, its reflectance near 633 nm missed the measured one by 4 percentage points in the median, but by 19 to 28 in copper, TiN and AuAl₂, and in an earlier test by 38 in VN."}, "notes": ["The spectrum is that of independent particles, without local fields or spin–orbit coupling. The free electrons' damping isn't calculated, but taken as 0.1 eV. The transitions between bands are smeared by 0.1 eV, and their lifetimes, which would smooth peaks and dips, are left out.", "A reflectance is a flat surface's at normal incidence, and the colour is that of its mirror reflection in daylight. They and ε are means over polarisations. The film is free-standing and has that mean ε, and the sunlight is AM1.5G. The sphere is far smaller than the wavelength, and a value for a range is a mean over photon energy.", "The lowest plasmon is taken as the first energy at which ε₁ rises through zero with an ε₂ under 2, or under 5 if that zero is sharp. The strongest peak of energy loss can lie far higher. Over 8 eV ε₁ often grazes zero, so the plasmon can be many eV wide, and another zero could have counted. Its energy hasn't been tested against measurement."], "structure": {"cell": {"a": 4.558, "c": 8.974}, "sites": [["Y", "1a", 0, 0, 0], ["Y", "1d", "1/3", "2/3", 0.5], ["Pd", "2g", 0, 0, 0.3392], ["Pt", "2h", "1/3", "2/3", 0.1632], ["In", "2i", "2/3", "1/3", 0.2497]], "relaxed_in": "r²SCAN", "starting_structure": "a calculated one from the Open Quantum Materials Database"}, "values": {"unscreened_plasma_energy_of_free_electrons_eV": 4.77, "least_unscreened_plasma_energy_over_polarisations_eV": 3.86, "polarisation_of_plasmon_and_onset": "across c", "lowest_plasmon_eV": 12.15, "interband_onset_eV": null, "reflectance_percent": {"450 nm": 40, "550 nm": 43, "633 nm": 55, "650 nm": 57}, "permittivity_at_633_nm": {"ε1": -4.0, "ε2": 9.2}, "interband_ε2": {"0.5 eV": 97, "0.75 eV": 47, "1 eV": 25, "1.25 eV": 19, "1.5 eV": 13, "2 eV": 8.9, "3 eV": 9.5, "5 eV": 8.4}, "plasmonic_quality_−ε1/ε2_at_633_nm": 0.43, "colour_CIELAB": {"L*": 73, "a*": 4, "b*": 5, "C*": 7}, "sunlight_absorbed_by_an_opaque_piece_percent": 38, "daylight_through_a_10_nm_film_percent": 41, "width_of_hyperbolic_range_eV": 0.0, "absorption_of_a_small_sphere_in_water_um2_per_um3": {"400 to 700 nm": 25, "700 to 1350 nm": 5.6}, "mean_interband_ε2_from_800_to_2500_nm": 34}, "ground_state": {"method": "r²SCAN", "program": "our DFT code", "energy_above_hull_meV_per_atom": 8, "magnetic_order": "none"}, "repeats": [{"of": "a metal's optical spectrum", "report": ["Where the record gives no value, any figure that this repeat has for it isn't a value either.", "Optical spectrum by independent particles, in VASP with r²SCAN, on the structure that r²SCAN relaxed in our DFT code, without local fields or spin–orbit coupling. It takes from our DFT code what the highest bands add to ε₁. The free electrons' damping isn't calculated, but taken as 0.1 eV. VASP smears the transitions by 0.22 eV, against 0.1 in our DFT code, so more of the lowest ones' absorption can show at 0.5 eV.", "The free electrons' plasma energy is 4.73 eV (5.1 across c and 3.8 along c). The plasmon is given for light polarised across c, where the crystal conducts best. That polarisation's ε₁ first rises through zero at 2.82 eV, but with an ε₂ of 9.0 that is too damped to count as a plasmon. The lowest zero that is sharp, or has little loss, is the plasmon at 12.04 eV.", "The transitions between bands give a mean ε₂ of 93 at 0.5 eV, 28 at 1 eV, 9.1 at 2 eV, 9.2 at 3 eV and 8.0 at 5 eV. For light polarised across c, their ε₂ is already over 1 at 0.3 eV, the lowest energy that is looked at, so no onset is given. A clear window, in which it stays under 1 just above the plasmon, is looked for only where the plasmon lies under 5 eV.", "At 633 nm (1.96 eV) the mean ε is −4.1 + 9.5i, so that −ε₁/ε₂ is 0.43, and a flat surface reflects 54%, as a mean over polarisations. By axis, ε is −5.9 + 8.2i across c and −0.50 + 12i along c. By axis it reflects 59% across c and 46% along c, a contrast of 12 points by the unrounded values.", "It reflects 41% at 450 nm, 44% at 550 nm and 57% at 650 nm. In daylight that is a lightness L* of 74, with a* = 4 (red is positive and green negative) and b* = 5 (yellow is positive and blue negative), for a chroma of 7.", "An opaque piece absorbs 38% of sunlight (AM1.5G), and a free film 10 nm thick, with its ε averaged over directions, would pass 41% of daylight.", "A sphere of it in water, far smaller than the wavelength, has a cross-section for absorption, in μm² for each μm³, of 25 from 400 to 700 nm and 5.7 from 700 to 1350 nm, as means over photon energy. It has no strong, clear peak between 0.5 and 5 eV, but rises to 53 by 5 eV. The sphere's plasmon needs ε₁ near −3.5 and a small ε₂.", "From 800 to 2500 nm the transitions between bands give a mean ε₂ of 36. Within that range their ε₂ is 93 at 0.5 eV, 50 at 0.75 eV, 28 at 1 eV, 20 at 1.25 eV and 14 at 1.5 eV.", "From 6.25 eV to 7.39 eV, ε₁ is negative for one polarisation and positive for another, and that is the widest of several such stretches. But to count as hyperbolic it has to be larger in size than ε₂ in both, and no such range is 0.05 eV wide. Within that stretch it comes nearest at 6.96 eV, where ε is −0.65 + 4.7i across c and 0.39 + 5.1i along c.", "These values are from the mean of the spectra on several k-meshes, whose plasma energies are 4.7, 4.7 and 4.8 eV."]}], "notes_on_the_results": {"notes": ["The free electrons' plasma energy is 4.77 eV (5.2 across c and 3.9 along c). The plasmon is given for light polarised across c, where the crystal conducts best. That polarisation's ε₁ first rises through zero at 2.84 eV, but with an ε₂ of 8.4 that is too damped to count as a plasmon. The lowest zero that is sharp, or has little loss, is the plasmon at 12.15 eV.", "Up to 8 eV, the mean ε₂ of the transitions between bands has a local peak of 8.4 at 5.1 eV. For light polarised across c, the ε₂ of the transitions between bands is already over 1 at 0.3 eV, the lowest energy that is looked at, so no onset is given. A clear window, in which it stays under 1 just above the plasmon, is looked for only where the plasmon lies under 5 eV.", "At 633 nm, by axis, ε is −6.0 + 7.7i across c and 0.00 + 12i along c. Depending on the polarisation, it reflects 59% across c and 46% along c, a contrast of 14 points by the unrounded values.", "The absorption of a small sphere of it in water has no strong, clear peak between 0.5 and 5 eV, but rises to 51 μm² per μm³ by 5 eV. The sphere's plasmon needs ε₁ near −3.5 and a small ε₂.", "From 3.72 eV to 4.48 eV, ε₁ is negative for one polarisation and positive for another, and that is the widest of several such stretches. But to count as hyperbolic it has to be larger in size than ε₂ in both, and no such range is 0.05 eV wide. Within that stretch it comes nearest at 4.28 eV, where ε is −1.4 + 7.2i across c and 2.5 + 5.8i along c.", "The remaining notes are on the crystal's structure and ground state.", "The crystal lies 8 meV per atom above another structure of this formula, one from OQMD in space group P6_3mc."]}, "run_times": {"this_property": ["Our DFT code, r²SCAN single point with independent-particle optics (8 atoms, 500 k-points, 139 bands, k·p interpolation between the k-points): 3.9 min on 4 vCPUs (Intel Xeon)."]}}